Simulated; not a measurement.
{"formula": "Sr2Pd4CuSi3", "space_group": "P-4m2", "property": "orbital make-up of the electronic states", "method": {"name": "r²SCAN, with Löwdin's projections of the states", "program": "our DFT code", "known_error": "In our tests on 61 crystals, our DFT code and VASP agreed within 0.05 eV on a centre and 1 point on a share nine times in ten, but another choice of orbitals often changes a share by 10 to 60% of itself, and typically moves a centre by 0.1 eV, or by 0.3 for an early metal's d and 0.7 for a metal's p."}, "notes": ["Our DFT code projects the states on free atoms' orbitals, made orthogonal by Löwdin's method, and our own script averages over energy, so counts and shares are approximate.", "A shell's centre is the mean energy of the middle 80% of its filled states, over all its element's atoms, and its marks are the means around their 10% and 90% points. Its count includes its share of the bonds, so a formally empty shell has one too.", "Energies are from the Fermi level, and states are counted down to −12 eV, or −17 for Si 3p. A shell may have gaps between its marks, so its centre is a mean and needn't be a level. Weight in a distant band can pull a mark far out, and the centre too.", "Densities of states are of both spins, and are converged to about 5%, except beside narrow peaks and in dips. Those at the Fermi level are averaged over about 0.1 eV, so beside a steep edge they take in its tail.", "The rest of the states lies in shells that aren't named, such as most elements' outer s, or in no orbital, as between the atoms. Most metals' empty p shells aren't projected on, so their neighbours' counts and shares take in part of that weight.", "The empty d shell of Sr is projected on for the shares, and not for the counts.", "The d shell of Sr is wide enough to take in part of the neighbours' states, so its weight at the Fermi level can be too high."], "values": {"filled_shells": {"Pd 4d": {"electrons_per_atom": 9.4, "centre_eV": -3.71, "lower_mark_eV": -5.1, "upper_mark_eV": -1.9}, "Cu 3d": {"electrons_per_atom": 9.8, "centre_eV": -2.54, "lower_mark_eV": -3.9, "upper_mark_eV": -1.6}, "Si 3p": {"electrons_per_atom": 3.1, "centre_eV": -3.09, "lower_mark_eV": -5.3, "upper_mark_eV": -0.4}}, "states_at_the_fermi_level_per_eV_per_atom": 0.48, "mean_states_per_eV_per_atom_in_ranges_from_the_fermi_level": {"−1.5 to 0 eV": 0.5, "−0.3 to 0 eV": 0.51, "0 to 0.3 eV": 0.48, "0 to 1.5 eV": 0.39}, "shares_at_the_fermi_level_percent": {"Si 3p": 41, "Pd 4d": 23, "Sr 4d": 18, "Cu 3d": 3, "the rest": 14}, "states_at_the_fermi_level_per_eV_per_atom_of_its_element": {"Sr 4d": 0.45, "Pd 4d": 0.28, "Cu 3d": 0.14, "Si 3p": 0.67}}, "structure": {"cell": {"a": 4.316, "c": 9.926}, "sites": [["Sr", "2g", 0, 0.5, 0.2563], ["Pd", "1a", 0, 0, 0], ["Pd", "1b", 0.5, 0.5, 0], ["Pd", "2g", 0, 0.5, 0.631], ["Cu", "1c", 0.5, 0.5, 0.5], ["Si", "1d", 0, 0, 0.5], ["Si", "2g", 0, 0.5, 0.8783]], "relaxed_in": "r²SCAN", "starting_structure": "a calculated one from the Alexandria database"}, "ground_state": {"method": "r²SCAN", "program": "our DFT code", "energy_above_hull_meV_per_atom": 46, "magnetic_order": "none"}, "notes_on_the_results": {"notes": ["Within 1.5 eV of the Fermi level the density of states, per eV and atom and averaged over about 0.1 eV, is highest (0.71) at −1.35 eV. Within 1.5 eV of the Fermi level it is lowest (0.30) at +1.20 eV."]}, "run_times": {"this_property": ["Our DFT code, r²SCAN single point with density of states, 2 runs (10 atoms, 256 k-points, 1,575-point k-mesh for the density of states): 27 to 30 s each on 16 vCPUs (AMD EPYC).", "Of these, the runs added for the analysis of the shells (methods run: r²SCAN) used 7.2 vCPU-minutes.", "Of these, the runs added for the analysis of the Fermi level (methods run: r²SCAN) used 8.0 vCPU-minutes.", "A calculation may also rest on runs that weren't added for it."]}}